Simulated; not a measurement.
{"formula": "RbMnAlTe3", "space_group": "Cmcm", "property": "orbital make-up of the electronic states", "method": {"name": "r²SCAN+rVV10, with Löwdin's projections of the states", "program": "our DFT code", "known_error": "In our tests on 61 crystals, our DFT code and VASP agreed within 0.05 eV on a centre and 1 point on a share nine times in ten, but another choice of orbitals often changes a share by 10 to 60% of itself, and typically moves a centre by 0.1 eV, or by 0.3 for an early metal's d and 0.7 for a metal's p."}, "notes": ["Our DFT code projects the states on free atoms' orbitals, made orthogonal by Löwdin's method, and our own script averages over energy, so counts and shares are approximate.", "A shell's centre is the mean energy of the middle 80% of its filled states, over all its element's atoms, and its marks are the means around their 10% and 90% points. Its count includes its share of the bonds, so a formally empty shell has one too.", "The shares of the highest filled and the lowest empty state are means over any states that are degenerate with them. Those within 0.3 eV can differ, since a flatter band nearby can outweigh that state.", "These states are calculated without spin–orbit coupling, which would split Rb 4p and Te 5p.", "The remaining notes are on the crystal's structure and ground state.", "Without a U, the gap in r²SCAN+rVV10 of a compound with moments on an open d shell can be several times too narrow.", "r²SCAN+rVV10 can choose the wrong magnetic order, or give one to a crystal that really has none."], "caution": "Some of these results are doubtful; see the notes after them.", "structure": {"cell": {"a": 4.206, "b": 16.193, "c": 11.448}, "sites": [["Rb", "4c", 0, 0.2506, 0.25], ["Mn", "4a", 0, 0, 0], ["Al", "4c", 0, 0.5378, 0.25], ["Te", "4c", 0, 0.9356, 0.25], ["Te", "8f", 0, 0.3807, 0.5565]], "relaxed_in": "r²SCAN+rVV10", "starting_structure": "a calculated one from the Open Quantum Materials Database"}, "values": {"filled_shells": {"Rb 4p": {"electrons_per_atom": 6.0, "centre_eV": -12.05, "lower_mark_eV": -12.3, "upper_mark_eV": -11.7}, "Mn 3d": {"electrons_per_atom": 5.4, "centre_eV": -3.6, "lower_mark_eV": -4.3, "upper_mark_eV": -1.9}, "Al 3p": {"electrons_per_atom": 1.9, "centre_eV": null, "lower_mark_eV": null, "upper_mark_eV": -2.5}, "Te 5s": {"electrons_per_atom": 1.8, "centre_eV": -11.33, "lower_mark_eV": -12.4, "upper_mark_eV": -7.8}, "Te 5p": {"electrons_per_atom": 4.8, "centre_eV": -2.76, "lower_mark_eV": -5.0, "upper_mark_eV": -1.1}}, "shares_within_0.3_eV_of_the_valence_band_top_percent": {"Te 5p": 80, "Mn 3d": 14, "Al 3p": 3, "the rest": 2}, "shares_within_0.3_eV_of_the_conduction_band_bottom_percent": {"Al 3p": 15, "Te 5p": 13, "Mn 3d": 11, "Te 5s": 6, "the rest": 54}, "shares_of_the_highest_filled_state_percent": {"Te 5p": 81, "Mn 3d": 14, "Al 3p": 3, "the rest": 2}, "shares_of_the_lowest_empty_state_percent": {"Al 3p": 14, "Te 5p": 11, "Te 5s": 8, "Mn 3d": 4, "the rest": 63}}, "ground_state": {"method": "r²SCAN+rVV10", "program": "our DFT code", "energy_above_hull_meV_per_atom": 43, "magnetic_order": "antiferromagnetic"}, "notes_on_the_results": {"notes": ["Part of Al 3p lies far down, among the s bands, which pull its lower mark down to −11.7 eV, and can pull its centre too, which comes out at −5.85 eV, so neither is given as a value.", "Energies are from the valence-band top, and states are counted down to −12 eV, or −17 for Rb 4p, Al 3p, Te 5s and Te 5p. A shell may have gaps between its marks, so its centre is a mean and needn't be a level. Weight in a distant band can pull a mark far out, and the centre too.", "The highest energy at which Rb 4p holds most of the states is −11.78 eV, with no empty range between that and the next filled states.", "The rest of the states lies in shells that aren't named, such as most elements' outer s, or in no orbital, as between the atoms. At the conduction-band bottom it is so large that the named shells are a poor description. Most metals' empty p shells aren't projected on, so their neighbours' counts and shares take in part of that weight."]}, "run_times": {"this_property": ["Our DFT code, r²SCAN+rVV10 single point with density of states (12 atoms, 147 k-points, 980-point k-mesh for the density of states, spin-polarised): 3.2 min on 16 vCPUs (Intel Xeon)."]}}